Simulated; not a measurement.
{"formula": "MgTi11O20", "space_group": "Cm", "property": "relaxed structure and formation energy", "method": {"name": "r²SCAN+U (U = 1.4 eV on Ti)", "program": "dft", "known_error": "On oxides and halides with a U in our tests, it missed measured formation enthalpies by 0.03 eV per atom and volumes by 1% on average."}, "notes": ["A learned potential took the relaxation's first steps, and DFT finished it. No distortion of lower symmetry was looked for, except any that an order of spins or orbitals brings, so the crystal may be unstable against one.", "The hull is built from a list of measured and predicted phases of these elements, in the same method. Most of those were relaxed by a learned potential and then loosely by DFT, which in a few left the potential's cell as it was.", "The energies of the metals with a U, and of O₂, F₂ and Cl₂, each have a shift that is fitted to measured formation enthalpies.", "A label such as Ti1 counts that element's sites, in the structure's order.", "The formation energy is relative to hcp Mg, Ti's fitted energy and O₂'s fitted energy.", "The relaxed crystal is itself among the listed phases, one from the Materials Project.", "In our tests on six oxides and oxyhalides of Ti or V with one d electron, the gap in r²SCAN with a U was 0.1 to 0.7 eV too narrow in three, but about 0.8 too wide in the three whose measured gaps are only 0.1 to 0.2 eV.", "r²SCAN+U can choose the wrong magnetic order, or give one to a crystal that really has none.", "A U can give moments to a compound with one d electron that really has none, as it does the metal SrVO₃, and VO₂, whose ions really pair."], "caution": "Some of these results are doubtful; see the notes after them.", "values": {"formation_energy_eV_per_atom": -3.236, "energy_above_hull_meV_per_atom": 0, "band_gap_eV": 0.74, "density_g_per_cm3": 3.84, "volume_Å3_per_atom": 11.75, "magnetic_order": "antiferromagnetic", "kind_of_order_is_decided_in_this_method": true, "net_moment_μB_per_formula_unit": 0.0, "dimensions_of_bonding": 3, "is_polar": true, "nearest_neighbours_Å": {"Ti–O": 1.79, "Mg–O": 2.0}, "neighbours": {"Mg": "6 O at 2.00 to 2.16 Å", "Ti1, Ti4 and Ti5": "6 O at 1.79 to 2.20 Å", "Ti2, Ti3 and Ti6": "6 O at 1.92 to 2.18 Å", "O1": "3 Ti (1 at 1.89 and 2 at 2.15 Å) and 1 Mg at 2.10 Å", "O2": "3 Ti (1 at 1.97 and 2 at 2.11 Å) and 1 Mg at 2.14 Å", "O3, O4, O6 and O7": "4 Ti at 1.92 to 2.20 Å", "O5": "3 Ti (1 at 1.95, 1 at 1.96 and 1 at 2.17 Å) and 1 Mg at 2.16 Å", "O8, O9 and O11": "3 Ti at 1.84 to 2.04 Å", "O10": "2 Ti at 1.79 and 2.01 Å and 1 Mg at 2.00 Å"}, "shortest_distances_of_other_pairs_Å": {"Ti–Ti": 2.94, "Mg–Ti": 3.16}, "lowest_mixture_of_other_formulas": [{"formula": "Ti3O5", "space_group": "Cmc2_1", "share_of_atoms": 0.5, "formation_energy_eV_per_atom": -3.22, "structure_is_from": "our own calculations"}, {"formula": "MgTi5O10", "space_group": "P2_1/m", "share_of_atoms": 0.5, "formation_energy_eV_per_atom": -3.247, "structure_is_from": "the Materials Project"}], "energy_above_that_mixture_meV_per_atom": -3}, "structure": {"cell": {"a": 7.584, "b": 19.995, "c": 5.304, "beta": 110.71}, "sites": [["Mg", "2a", -0.0065, 0, -0.0107], ["Ti", "2a", 0.4932, 0, 0.0041], ["Ti", "4b", 0.3028, 0.2499, 0.2265], ["Ti", "4b", 0.325, 0.0942, 0.34], ["Ti", "4b", 0.3324, 0.4068, 0.3459], ["Ti", "4b", 0.4679, 0.1563, 0.8864], ["Ti", "4b", 0.4668, 0.3444, 0.8831], ["O", "2a", 0.2901, 0, 0.1321], ["O", "2a", 0.7707, 0, 0.149], ["O", "4b", 0.0136, 0.2504, 0.069], ["O", "4b", 0.057, 0.4096, 0.239], ["O", "4b", 0.0502, 0.0899, 0.2308], ["O", "4b", 0.2383, 0.34, 0.9951], ["O", "4b", 0.2509, 0.1605, 0.9911], ["O", "4b", 0.3733, 0.3185, 0.5096], ["O", "4b", 0.3807, 0.1846, 0.5325], ["O", "4b", 0.4188, 0.4328, 0.6903], ["O", "4b", 0.4299, 0.0656, 0.729]], "relaxed_in": "r²SCAN+U (U = 1.4 eV on Ti)", "before_relaxation": {"source": "a calculated one from the Materials Project", "space_group": "Cm", "cell": {"a": 7.573, "b": 19.967, "c": 5.25, "beta": 111.1}, "sites": [["Mg", "2a", 0, 0, 0], ["Ti", "2a", 0.4964, 0, 0.0084], ["Ti", "4b", 0.3011, 0.2495, 0.2184], ["Ti", "4b", 0.3304, 0.0951, 0.3421], ["Ti", "4b", 0.3324, 0.407, 0.3397], ["Ti", "4b", 0.465, 0.1541, 0.8743], ["Ti", "4b", 0.4666, 0.3447, 0.8798], ["O", "2a", 0.2924, 0, 0.1574], ["O", "2a", 0.7797, 0, 0.1551], ["O", "4b", 0.0138, 0.2487, 0.069], ["O", "4b", 0.0551, 0.4083, 0.2398], ["O", "4b", 0.0564, 0.0928, 0.2336], ["O", "4b", 0.2406, 0.3403, 0.9858], ["O", "4b", 0.2428, 0.1602, 0.9738], ["O", "4b", 0.3733, 0.3164, 0.5116], ["O", "4b", 0.3768, 0.1866, 0.5119], ["O", "4b", 0.4226, 0.4314, 0.7008], ["O", "4b", 0.4236, 0.0641, 0.7126]]}}, "notes_on_the_results": {"notes": ["The Ti₃O₅ in the mixture lies 24 meV per atom below a measured form, which is in space group C2/m (COD 2310725).", "An estimate puts this formula's other structure higher. It rests on a stored DFT result in the DFT code's r²SCAN+U+rVV10, shifted by a fit to the scale of the DFT code's r²SCAN+U. Only the shift depends on a structure that a learned potential relaxed. The nearest is in space group P2_1/m, and is estimated to lie about 10 meV per atom higher.", "Occupations of the d shells' natural orbitals, out of 1 for each spin, with U = 1.4 eV on Ti: Ti1, majority 0.30, 0.28, 0.21, 0.16 × 2 and minority 0.28, 0.27, 0.21, 0.15, 0.14; Ti2, majority 0.94, 0.22, 0.19, 0.14, 0.11 and minority 0.21, 0.18, 0.12, 0.10, 0.08; Ti3, majority 0.94, 0.23, 0.20, 0.13, 0.11 and minority 0.21, 0.19, 0.12, 0.10, 0.07; Ti4, majority 0.29, 0.27, 0.25, 0.18, 0.16 and minority 0.29, 0.27, 0.19, 0.16, 0.14. Other sites are left out.", "The electrons with a U may settle in several states, and this is the lowest that a search found in this cell.", "Whether the band gap is direct is left open, since the calculated cell is nearly 4 copies of a smaller one, whose bands it folds together."]}, "run_times": {"relaxation_and_ground_state": ["The learned potential PET-MAD, first guess at the structure, which DFT may not use (32 atoms): 12 s on 4 vCPUs (AMD EPYC).", "r²SCAN+U single point, 54 runs: from 26 s (32 atoms, 48 k-points, light settings) to 11 min (64 atoms, 24 k-points, spin-polarised, light settings) on 16 vCPUs, summing to 2.1 h.", "r²SCAN+U search for the lowest filling of the orbitals, 2 runs (spin-polarised, light settings): 1.8 min (64 atoms, 3 k-points) and 6.0 min (32 atoms, 9 k-points) on 4 vCPUs (AMD EPYC).", "r²SCAN+U relaxation, 6 runs: from 2.2 min (32 atoms, 108 k-points, 4 steps) to 16 min (32 atoms, 108 k-points, spin-polarised, 14 steps) on 16 vCPUs (AMD EPYC), summing to 47 min.", "r²SCAN+U single point with band energies, 2 runs (64 atoms, 48 k-points, spin-polarised): 6.9 min (bands at 25 k-points) and 8.3 min (bands at 64 k-points) on 16 vCPUs (AMD EPYC).", "Together these used 50 vCPU-hours."]}}